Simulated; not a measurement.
{"formula": "Y2Sc3PuS6", "space_group": "C2/m", "property": "band gap", "method": {"name": "HSE06, without phonons or spin–orbit coupling", "program": "dft", "known_error": "In our tests HSE06 left no gap in two magnets that are measured to have one of about 1 eV or more."}, "notes": ["The calculation keeps the crystal's symmetry, so it could miss a gap that needs orbitals or charges to order, or atoms to pair.", "The remaining notes are on the crystal's structure and ground state.", "A partly filled 5f shell has several states in r²SCAN, and a calculation can end in one that is up to 0.1 eV per atom above the lowest, with another gap and another ranking of the magnetic orders. In our tests, r²SCAN's volumes for metals with moments on plutonium ran from 6% too small to 10% too large.", "The ground state's moments on plutonium are the spins alone, without the orbital moments that spin–orbit coupling brings. The real moments on plutonium, and their order, may be quite different, and in many such metals they vanish.", "DFT can miss strong correlation in the 5f bands of plutonium, so the real states at the Fermi level may be quite different.", "r²SCAN can give a metal moments that are too large, or that the real one lacks, and can choose the wrong order."], "values": {"band_gap_eV": 0.0}, "structure": {"cell": {"a": 16.665, "b": 3.787, "c": 7.658, "beta": 103.9}, "sites": [["Y", "4i", 0.3366, 0, 0.1728], ["Sc", "2a", 0, 0, 0], ["Sc", "4i", 0.3349, 0, 0.6625], ["Pu", "2c", 0, 0, 0.5], ["S", "4i", 0.1648, 0, 0.0921], ["S", "4i", 0.1726, 0, 0.5756], ["S", "4i", 0.4955, 0, 0.7642]], "relaxed_in": "r²SCAN", "starting_structure": "a calculated one from the Alexandria database"}, "ground_state": {"method": "r²SCAN", "program": "dft", "energy_above_hull_meV_per_atom": 21, "band_gap_eV": 0.0, "band_gap_with_spin_orbit_eV": 0.0, "magnetic_order": "ferromagnetic"}, "notes_on_the_results": {"notes": ["Neither spin has a gap at the Fermi level in HSE06."]}, "run_times": {"this_property": ["HSE06 single point with band energies, 2 runs (12 atoms, 80 k-points, bands at 15 k-points, spin-polarised): 16 to 19 min each on 16 vCPUs.", "PBEsol+U single point, with its SCF unconverged (12 atoms, 15 k-points, spin-polarised): 53 s on 4 vCPUs (Intel Xeon).", "PBEsol+U single point, 3 runs (12 atoms, 15 k-points, spin-polarised): 5 s to 1.9 min each on 4 vCPUs, summing to 2.1 min.", "PBEsol+U search for the lowest filling of the orbitals (12 atoms, 15 k-points, spin-polarised, light settings): 26 s on 4 vCPUs (Intel Xeon).", "Together these used 9.5 vCPU-hours."]}}